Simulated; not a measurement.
{"formula": "Gd5Co2O12", "space_group": "P1", "property": "band gap", "method": {"name": "HSE06, without phonons or spin–orbit coupling", "program": "dft", "known_error": "In our tests on 44 magnetic insulators of 3d metals, HSE06 missed the measured gap, mostly an edge of absorption, by 0.7 eV on average, and was usually too wide."}, "notes": ["The least direct gap is taken within one spin.", "HSE06 can hold up moments and open a false gap in a compound that is really a metal, as many with one d electron or a mixed valence are.", "HSE06 with spin–orbit coupling isn't set up here for magnets.", "Coordinates of k are in the reciprocal axes of the conventional cell.", "The remaining notes are on the crystal's structure and ground state.", "r²SCAN+U can choose the wrong magnetic order, or give one to a crystal that really has none.", "With a U, an order of the d orbitals can distort a crystal far more than it really does."], "caution": "The crystal's structure or ground state is in some doubt; see the notes after the results.", "values": {"band_gap_eV": 1.66, "gap_type": "between opposite spins", "valence_top_at": "zone-boundary point k = (0, 0, 0.5)", "conduction_bottom_at": "zone-boundary point k = (0.5, −0.5, 0.5)", "least_direct_gap_eV": 1.77, "least_direct_gap_at": "zone-boundary point k = (0, 0, 0.5)", "band_gap_with_spin_orbit_eV": null, "sizes_of_the_largest_moments_within_atomic_spheres_μB": {"Gd": 6.88, "Co": 1.71, "O": 0.11}}, "structure": {"cell": {"a": 5.775, "b": 6.782, "c": 7.267, "alpha": 105.43, "beta": 90.08, "gamma": 115.19}, "sites": [["Gd", "1a", 0, 0, 0], ["Gd", "1a", 0.0021, 0.9984, 0.5195], ["Gd", "1a", 0.3084, 0.6129, 0.6649], ["Gd", "1a", 0.6132, 0.2284, 0.3279], ["Gd", "1a", 0.6171, 0.2271, 0.8083], ["Co", "1a", 0.0557, 0.6131, 0.1647], ["Co", "1a", 0.5429, 0.6144, 0.1635], ["O", "1a", 0.2052, 0.9299, 0.2398], ["O", "1a", 0.2123, 0.9211, 0.7435], ["O", "1a", 0.3007, 0.6155, 0.3311], ["O", "1a", 0.3052, 0.6119, 0.9938], ["O", "1a", 0.4048, 0.3084, 0.5877], ["O", "1a", 0.408, 0.3069, 0.0882], ["O", "1a", 0.7094, 0.9175, 0.7402], ["O", "1a", 0.7156, 0.9208, 0.2404], ["O", "1a", 0.7992, 0.6126, 0.337], ["O", "1a", 0.8051, 0.6139, 0.9941], ["O", "1a", 0.8895, 0.2967, 0.0862], ["O", "1a", 0.9043, 0.3053, 0.5851]], "relaxed_in": "r²SCAN+U (U = 2.3 eV on Co)", "starting_structure": "a guess, made by putting other elements into another crystal's structure, and relaxing or resizing it with learned potentials"}, "ground_state": {"method": "r²SCAN+U", "program": "dft", "energy_above_hull_meV_per_atom": 28, "band_gap_eV": 0.48, "magnetic_order": "ferrimagnetic", "kind_of_order_is_decided_in_this_method": false}, "notes_on_the_results": {"notes": ["The valence top is in the majority spin, and the conduction bottom in the other.", "The remaining notes are on the crystal's structure and ground state.", "The crystal's structure is within 0.1 Å of space group C2.", "The crystal's relaxation began in space group C2/m with 19 atoms in the primitive cell, and didn't keep that symmetry.", "The magnetic order is undecided, since the order that was lowest in rougher runs has no final run on this structure.", "The pattern of the opposed spins is in doubt, since the order that was lowest in rougher runs seems to lack a change of structure by which the ground state gained."]}, "run_times": {"this_property": ["HSE06 single point with band energies (19 atoms, 36 k-points, bands at 10 k-points, spin-polarised): 2.0 min on 16 vCPUs (AMD EPYC)."]}}